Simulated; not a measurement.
{"formula": "Ti4ZnAl5", "space_group": "P4/m", "property": "plasma frequency and Fermi velocity", "method": {"name": "r²SCAN", "program": "The DFT code and BoltzTraP2 26.3.1", "known_error": "In our tests on 28 metals, its plasma frequencies missed the measured ones by 13% in the median and were mostly too high, most of all in the magnets Fe and FeSn, at 1.7 and 2.6 times the measured."}, "notes": ["BoltzTraP2 interpolated the bands from 496 irreducible k-points. The sums over the Fermi surface are at 300 K, without spin–orbit coupling. The plasma frequency is Drude's, unscreened. All electrons are taken to have one mean free path λ, which isn't calculated. Correlations that make electrons heavier are left out."], "values": {"plasma_frequency_eV": 2.88, "rms_fermi_velocity_1e5_m_per_s": 3.17, "resistivity_times_mean_free_path_1e-16_ohm_m2": 20.0, "lowest_plasma_frequency_eV": 2.81, "highest_plasma_frequency_eV": 3.02, "resistivity_times_mean_free_path_along_best_axis_1e-16_ohm_m2": 15.6, "resistivity_times_mean_free_path_along_worst_axis_1e-16_ohm_m2": 23.4}, "structure": {"cell": {"a": 6.29, "c": 3.985}, "sites": [["Ti", "4j", 0.1979, 0.382, 0], ["Zn", "1a", 0, 0, 0], ["Al", "1d", 0.5, 0.5, 0.5], ["Al", "4k", 0.1002, 0.6933, 0.5]], "relaxed_in": "r²SCAN", "starting_structure": "a calculated one, made by putting other elements into a structure from the Materials Project or the Crystallography Open Database and relaxing it with the learned potential PET-OMat"}, "ground_state": {"method": "r²SCAN", "program": "dft", "energy_above_hull_meV_per_atom": 7, "magnetic_order": "none"}, "notes_on_the_results": {"notes": ["The plasma frequency is 2.81 eV in the ab plane and 3.02 along c, with a root mean square of 2.88. On their own k-mesh, these sums have 0.50 states per eV and atom at the Fermi level.", "The resistivity times λ is 23.4 × 10⁻¹⁶ Ω m² in the ab plane and 15.6 along c, with a harmonic mean of 20.0."]}, "run_times": {"this_property": ["r²SCAN single point with band energies (10 atoms, 300 k-points, bands at 72 k-points): 15 s on 4 vCPUs (AMD EPYC).", "r²SCAN single point with band energies, 4 runs (10 atoms, 300 k-points): from 7 s (bands at 320 k-points) to 10 s (bands at 496 k-points) on 16 vCPUs, summing to 33 s.", "BoltzTraP2, band interpolation and Boltzmann transport, 3 runs (10 atoms, 6 bands): from 3 s (72 irreducible k-points) to 3 s (496 irreducible k-points) on 4 vCPUs (AMD EPYC), summing to 9 s.", "Together these used 10 vCPU-minutes."]}}